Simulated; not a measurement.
{"formula": "Ti2Nb4Si3C3", "space_group": "C2/c", "property": "plasma frequency and Fermi velocity", "method": {"name": "r²SCAN", "program": "The DFT code and BoltzTraP2 26.3.1", "known_error": "In our tests on 28 metals, its plasma frequencies missed the measured ones by 13% in the median and were mostly too high, most of all in the magnets Fe and FeSn, at 1.7 and 2.6 times the measured."}, "notes": ["BoltzTraP2 interpolated the bands from 3877 irreducible k-points. The sums over the Fermi surface are at 300 K, without spin–orbit coupling. The plasma frequency is Drude's, unscreened. All electrons are taken to have one mean free path λ, which isn't calculated. Correlations that make electrons heavier are left out."], "structure": {"cell": {"a": 9.393, "b": 5.443, "c": 13.045, "beta": 103.88}, "sites": [["Ti", "8f", 0.0528, 0.0831, 0.9088], ["Nb", "8f", 0.1158, 0.4162, 0.0975], ["Nb", "8f", 0.2178, 0.4168, 0.4025], ["Si", "4e", 0, 0.6048, 0.25], ["Si", "8f", 0.1561, 0.0737, 0.2501], ["C", "4c", 0.25, 0.25, 0], ["C", "8f", 0.0821, 0.2461, 0.5]], "relaxed_in": "r²SCAN", "starting_structure": "a calculated one from the Open Quantum Materials Database"}, "values": {"plasma_frequency_eV": 4.0, "rms_fermi_velocity_1e5_m_per_s": 4.15, "resistivity_times_mean_free_path_1e-16_ohm_m2": 14.8, "lowest_plasma_frequency_eV": 3.16, "highest_plasma_frequency_eV": 4.4, "resistivity_times_mean_free_path_along_best_axis_1e-16_ohm_m2": 12.8, "resistivity_times_mean_free_path_along_worst_axis_1e-16_ohm_m2": 21.2}, "ground_state": {"method": "r²SCAN", "program": "dft", "energy_above_hull_meV_per_atom": 91, "magnetic_order": "none"}, "notes_on_the_results": {"notes": ["The plasma frequency is 4.40 eV at 8° from a, 4.32 along b and 3.16 at 8° from the normal to the ab plane, with a root mean square of 4.00. On their own k-mesh, these sums have 0.48 states per eV and atom at the Fermi level.", "The resistivity times λ is 12.8 × 10⁻¹⁶ Ω m² along b, 13.0 at 8° from a and 21.2 at 8° from the normal to the ab plane, with a harmonic mean of 14.8."]}, "run_times": {"this_property": ["r²SCAN single point with band energies, 14 runs (24 atoms, 144 k-points): from 11 s (bands at 70 k-points) to 84 s (bands at 320 k-points) on 16 vCPUs, summing to 12 min.", "BoltzTraP2, band interpolation and Boltzmann transport, 4 runs (24 atoms): from 4 s (10 bands, 70 irreducible k-points) to 14 s (11 bands, 1,357 irreducible k-points) on 4 vCPUs (AMD EPYC), summing to 30 s.", "BoltzTraP2, band interpolation and Boltzmann transport (24 atoms, 11 bands, 3,877 irreducible k-points): 45 s on 32 vCPUs (AMD EPYC).", "Together these used 3.7 vCPU-hours."]}}